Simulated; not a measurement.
{"formula": "Ba2InAsTe5", "space_group": "Cmc2_1", "property": "band gap", "method": {"name": "HSE06, without phonons or spin–orbit coupling, but for the values that name the coupling", "program": "dft", "known_error": "In our tests on 150 semiconductors to which it gave 1 to 4 eV, HSE06 missed the measured gap by 0.3 eV on average, and was up to about 1 eV too narrow in ionic ones."}, "notes": ["HSE06's band edges were sought on its k-mesh, at points where the ground state's bands lie at or near their edges, and where its own levels pointed to a narrower gap. So a place that symmetry doesn't fix is usually taken from those bands, and is only rough.", "The change that spin–orbit coupling makes to the gap is from HSE06 made self-consistent with it.", "In our tests on 16 gaps under 4 eV, HSE06 with the coupling was 0.2 eV narrower than measured on average, and it can be 1 eV narrower in an ionic crystal.", "Coordinates of k are in the reciprocal axes of the conventional cell."], "structure": {"cell": {"a": 4.503, "b": 20.308, "c": 13.859}, "sites": [["Ba", "4a", 0, 0.1132, 0], ["Ba", "4a", 0, 0.1309, 0.3853], ["In", "4a", 0, 0.433, 0.2405], ["As", "4a", 0, 0.2208, 0.6683], ["Te", "4a", 0, 0.047, 0.6244], ["Te", "4a", 0, 0.281, 0.0369], ["Te", "4a", 0, 0.3039, 0.3184], ["Te", "4a", 0, 0.3503, 0.6906], ["Te", "4a", 0, 0.4969, 0.911]], "relaxed_in": "r²SCAN+rVV10", "starting_structure": "a calculated one from the Alexandria database"}, "values": {"band_gap_eV": 1.34, "gap_type": "indirect", "valence_top_at": "near k = (0.26, 0.33, 0)", "conduction_bottom_at": "near k = (0, 1, 0.17)", "least_direct_gap_eV": 1.58, "least_direct_gap_at": "Γ", "band_gap_with_spin_orbit_eV": 1.18, "least_direct_gap_with_spin_orbit_eV": 1.28}, "ground_state": {"method": "r²SCAN+rVV10", "program": "dft", "energy_above_hull_meV_per_atom": 26, "band_gap_eV": 1.08, "band_gap_with_spin_orbit_eV": 0.93, "magnetic_order": "none"}, "run_times": {"this_property": ["HSE06 single point with band energies (18 atoms, 24 k-points, bands at 5 k-points): 58 s on 32 vCPUs (AMD EPYC).", "HSE06 single point with band energies (18 atoms, 10 k-points, bands at 3 k-points): 36 s on 16 vCPUs (AMD EPYC).", "HSE06+SOC single point with band energies (18 atoms, 10 k-points, bands at 3 k-points): 3.8 min on 32 vCPUs (AMD EPYC).", "Together these used 2.7 vCPU-hours."]}}